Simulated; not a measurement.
{"formula": "SrCu2F8", "space_group": "I422", "property": "Pockels effect", "method": {"name": "r²SCAN perturbation theory for χ⁽²⁾, the Raman tensors, the Born charges and the vibrations at Γ, in a clamped cell at 0 K and at low optical frequency", "program": "The DFT code, with our own scripts for combining those by Veithen, Gonze and Ghosez's formula", "known_error": "In our tests of χ⁽²⁾, from which the electrons' part follows, on 17 crystals with gaps over 1.5 eV in r²SCAN, a main entry was typically 15% from the one measured with infrared light and at worst 3 times it, in NaNO₂, and small entries were far rougher."}, "notes": ["Copper's filled 3d levels lie too high in r²SCAN, which often makes the gap far too narrow, so the electrons' response may be several times too large.", "The remaining notes are on the crystal's structure and ground state.", "In our tests on oxides and fluorides of Cu or Ag that is beyond divalent, the gap in r²SCAN was typically 45 to 65% narrower than HSE06's, which may itself be too wide."], "caution": "The crystal's structure or ground state is in some doubt; see the notes after the results.", "structure": {"cell": {"a": 5.426, "c": 10.891}, "sites": [["Sr", "2a", 0, 0, 0], ["Cu", "4d", 0, 0.5, 0.25], ["F", "16k", 0.1596, 0.3334, 0.8626]], "relaxed_in": "r²SCAN", "starting_structure": "a calculated one, made by putting other elements into a structure from the Materials Project or the Crystallography Open Database and relaxing it with the learned potential PET-OMat"}, "values": {"largest_r_pm_per_V": null, "largest_n3r_pm_per_V": null, "largest_n3r_over_the_permittivity_along_the_field_pm_per_V": null, "refractive_indices_for_light_polarised": {"across c": 1.546, "along c": 1.615}}, "ground_state": {"method": "r²SCAN", "program": "dft", "energy_above_hull_meV_per_atom": 61, "magnetic_order": "none"}, "notes_on_the_results": {"notes": ["No r is given. A vibration at Γ is imaginary, at 35i cm⁻¹, so in r²SCAN the crystal would distort, unless zero-point motion or heat holds it. The ions' response is given only at a minimum. That vibration's kinetic energy is 96% F. Moving the atoms along the vibration at 35i cm⁻¹ would lower the space group to C2, or further, depending on how its components are combined.", "The electrons' response keeps r²SCAN's own gap, which is about 1.9 eV on its k-mesh, though a mesh can miss the band edges. Symmetry forbids the electrons' part of r at low frequency.", "The remaining notes are on the crystal's structure and ground state.", "Another structure of this formula, one from Alexandria in space group C2, lies 7 meV per atom below the crystal."]}, "run_times": {"this_property": ["r²SCAN DFPT Raman tensors and χ⁽²⁾ with their ground state (11 atoms, 5×5×5 k-mesh, further k-points of its own for the field's response): 42 s on 16 vCPUs (AMD EPYC).", "r²SCAN DFPT Γ-point phonons, permittivity and Born charges with their ground state (11 atoms, 5×5×5 k-mesh, further k-points of its own for the field's response): 30 s on 16 vCPUs (AMD EPYC).", "Together these used 19 vCPU-minutes."]}}